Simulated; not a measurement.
{"formula": "Ca2RhCu3Ga4", "space_group": "P-4m2", "property": "plasma frequency and Fermi velocity", "method": {"name": "r²SCAN", "program": "The DFT code and BoltzTraP2 26.3.1", "known_error": "In our tests on 28 metals, its plasma frequencies missed the measured ones by 13% in the median and were mostly too high, most of all in the magnets Fe and FeSn, at 1.7 and 2.6 times the measured."}, "notes": ["BoltzTraP2 interpolated the bands from 1887 irreducible k-points. The sums over the Fermi surface are at 300 K, without spin–orbit coupling. The plasma frequency is Drude's, unscreened. All electrons are taken to have one mean free path λ, which isn't calculated. Correlations that make electrons heavier are left out."], "structure": {"cell": {"a": 4.035, "c": 10.659}, "sites": [["Ca", "2g", 0, 0.5, 0.2564], ["Rh", "1a", 0, 0, 0], ["Cu", "1b", 0.5, 0.5, 0], ["Cu", "2g", 0, 0.5, 0.6366], ["Ga", "1c", 0.5, 0.5, 0.5], ["Ga", "1d", 0, 0, 0.5], ["Ga", "2g", 0, 0.5, 0.8667]], "relaxed_in": "r²SCAN", "starting_structure": "a calculated one from the Alexandria database"}, "values": {"plasma_frequency_eV": 4.88, "rms_fermi_velocity_1e5_m_per_s": 6.47, "resistivity_times_mean_free_path_1e-16_ohm_m2": 14.5, "lowest_plasma_frequency_eV": 2.82, "highest_plasma_frequency_eV": 5.64, "resistivity_times_mean_free_path_along_best_axis_1e-16_ohm_m2": 10.9, "resistivity_times_mean_free_path_along_worst_axis_1e-16_ohm_m2": 42.0}, "ground_state": {"method": "r²SCAN", "program": "dft", "energy_above_hull_meV_per_atom": 21, "magnetic_order": "none"}, "notes_on_the_results": {"notes": ["The plasma frequency is 5.64 eV in the ab plane and 2.82 along c, with a root mean square of 4.88. On their own k-mesh, these sums have 0.38 states per eV and atom at the Fermi level.", "The resistivity times λ is 10.9 × 10⁻¹⁶ Ω m² in the ab plane and 42.0 along c, with a harmonic mean of 14.5."]}, "run_times": {"this_property": ["r²SCAN single point with band energies (10 atoms, 256 k-points, bands at 50 k-points): 55 s on 4 vCPUs (Intel Xeon).", "r²SCAN single point with band energies, 9 runs (10 atoms, 256 k-points): from 12 s (bands at 126 k-points) to 39 s (bands at 943 k-points) on 16 vCPUs (AMD EPYC), summing to 3.9 min.", "BoltzTraP2, band interpolation and Boltzmann transport, 5 runs (10 atoms): from 6 s (9 bands, 50 irreducible k-points) to 30 s (10 bands, 1,887 irreducible k-points) on 4 vCPUs (AMD EPYC), summing to 73 s.", "Together these used 71 vCPU-minutes."]}}